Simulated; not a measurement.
{"formula": "Cs3Au3Ga", "space_group": "C2/m", "property": "orbital make-up of the electronic states", "method": {"name": "r²SCAN, with Löwdin's projections of the states", "program": "our DFT code", "known_error": "In our tests on 61 crystals, our DFT code and VASP agreed within 0.05 eV on a centre and 1 point on a share nine times in ten, but another choice of orbitals often changes a share by 10 to 60% of itself, and typically moves a centre by 0.1 eV, or by 0.3 for an early metal's d and 0.7 for a metal's p."}, "notes": ["Our DFT code projects the states on free atoms' orbitals, made orthogonal by Löwdin's method, and our own script averages over energy, so counts and shares are approximate.", "A shell's centre is the mean energy of the middle 80% of its filled states, over all its element's atoms, and its marks are the means around their 10% and 90% points. Its count includes its share of the bonds, so a formally empty shell has one too.", "Energies are from the Fermi level, and states are counted down to −12 eV, or −17 for Cs 5p, Ga 4s and Ga 4p. A shell may have gaps between its marks, so its centre is a mean and needn't be a level. Weight in a distant band can pull a mark far out, and the centre too.", "Densities of states are of both spins, and are converged to about 5%, except beside narrow peaks and in dips. Those at the Fermi level are averaged over about 0.1 eV, so beside a steep edge they take in its tail.", "The empty d shell of Cs isn't projected on, though those of Ca, Sr and Ba are. So the other atoms' figures take in part of that weight, and can read up to about a fifth higher than they would beside one of those three.", "These states are calculated without spin–orbit coupling, which would split Au 5d and Cs 5p."], "caution": "Some of these results are doubtful; see the notes after them.", "structure": {"cell": {"a": 13.465, "b": 4.899, "c": 17.162, "beta": 114.86}, "sites": [["Cs", "4i", 0.0339, 0, 0.275], ["Cs", "4i", 0.1795, 0, 0.5828], ["Cs", "4i", 0.3728, 0, 0.8861], ["Au", "4i", 0.162, 0, 0.9498], ["Au", "4i", 0.3349, 0, 0.2495], ["Au", "4i", 0.4862, 0, 0.5797], ["Ga", "4i", 0.3377, 0, 0.0973]], "relaxed_in": "r²SCAN", "starting_structure": "a calculated one from the Alexandria database"}, "values": {"filled_shells": {"Cs 5p": {"electrons_per_atom": 6.0, "centre_eV": -10.37, "lower_mark_eV": -10.7, "upper_mark_eV": -10.0}, "Au 5d": {"electrons_per_atom": 9.8, "centre_eV": -4.22, "lower_mark_eV": -5.1, "upper_mark_eV": -3.4}, "Ga 4s": {"electrons_per_atom": 1.6, "centre_eV": -6.03, "lower_mark_eV": -8.3, "upper_mark_eV": -1.3}, "Ga 4p": {"electrons_per_atom": 2.3, "centre_eV": -2.74, "lower_mark_eV": -6.6, "upper_mark_eV": -0.2}}, "states_at_the_fermi_level_per_eV_per_atom": 0.38, "mean_states_per_eV_per_atom_in_ranges_from_the_fermi_level": {"−1.5 to 0 eV": 0.23, "−0.3 to 0 eV": 0.31, "0 to 0.3 eV": 0.36, "0 to 1.5 eV": 0.51}, "shares_at_the_fermi_level_percent": {"Ga 4p": 37, "Au 5d": 5, "Ga 4s": 3, "the rest": 56}, "states_at_the_fermi_level_per_eV_per_atom_of_its_element": {"Au 5d": 0.042, "Ga 4s": 0.081, "Ga 4p": 0.98}}, "ground_state": {"method": "r²SCAN", "program": "our DFT code", "energy_above_hull_meV_per_atom": 40, "magnetic_order": "none"}, "notes_on_the_results": {"notes": ["Within 1.5 eV of the Fermi level the density of states, per eV and atom and averaged over about 0.1 eV, is highest (0.73) at +1.35 eV. Within 1.5 eV of the Fermi level it is lowest (0.12) at −0.55 eV.", "The rest of the states lies in shells that aren't named, such as most elements' outer s, or in no orbital, as between the atoms. At the Fermi level it is so large that the named shells are a poor description. Most metals' empty p shells aren't projected on, so their neighbours' counts and shares take in part of that weight.", "The remaining notes are on the crystal's structure and ground state.", "The crystal's relaxation moved far from the starting structure."]}, "run_times": {"this_property": ["Our DFT code, r²SCAN single point with density of states (14 atoms, 8×8×8 k-mesh, 15×15×15 k-mesh for the density of states): 8.2 min on 16 vCPUs (Intel Xeon)."]}}